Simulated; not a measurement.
{"material": "amorphous Zn₅₆Ge₂₄In₂₀ oxide", "nominal_atomic_percent": {"Ge": 10.26, "In": 8.55, "O": 57.26, "Zn": 23.93}, "how_its_cells_were_made": "The learned potential PET-MAD-S 1.6 cooled 6 melts of about 98 atoms (starting temperature 3300 to 3700 K) at 72 to 81 K/ps, with its pressure corrected to DFT's, to 45% of their starting temperature, and then to 300 K in a few ps. VASP, in r²SCAN+rVV10 without spin, then relaxed each glass's atoms and volume at 0 K. Springs kept the hot anions from pairing. So fast a quench leaves more disorder than a real glass has, and the composition may really crystallise or unmix.", "cell": "Number 2 of 6. One cell's values scatter about the glass's.", "atoms_in_the_cell": {"Ge": 10, "In": 8, "O": 55, "Zn": 23}, "structure": {"method": "A learned potential's quench, last relaxed in r²SCAN+rVV10 by our DFT code.", "cubic_cell_side_angstrom": 10.633, "positions_angstrom": {"Ge": [[0.44, 9.87, 4.01], [2.81, 8.01, 3.92], [0.77, 0.89, 10.44], [4.0, 7.01, 1.12], [10.59, 5.9, 0.29], [3.6, 0.61, 9.29], [9.75, 5.64, 5.09], [8.13, 8.41, 4.6], [7.67, 9.24, 9.14], [5.56, 2.25, 6.5]], "In": [[3.13, 0.25, 1.8], [1.63, 5.14, 3.0], [10.07, 7.02, 7.7], [4.24, 5.33, 5.5], [8.53, 1.78, 8.5], [7.15, 6.53, 10.05], [5.35, 9.98, 4.72], [10.46, 10.17, 7.27]], "O": [[2.85, 6.31, 4.3], [8.86, 0.85, 6.68], [8.41, 5.89, 8.32], [9.78, 1.7, 3.99], [8.2, 7.66, 3.02], [9.52, 9.49, 5.02], [8.95, 8.88, 7.99], [10.28, 0.5, 9.17], [1.1, 8.22, 3.76], [4.56, 0.82, 3.29], [6.64, 8.51, 5.57], [7.28, 4.36, 2.53], [3.31, 7.46, 10.2], [1.9, 2.12, 6.85], [0.34, 5.72, 9.22], [10.25, 5.63, 3.43], [8.61, 3.21, 9.94], [1.75, 3.48, 4.24], [7.19, 10.19, 3.77], [3.28, 4.33, 9.42], [7.48, 1.46, 1.61], [0.44, 5.55, 6.24], [10.03, 3.15, 7.42], [4.82, 4.15, 3.77], [3.05, 10.14, 8.09], [6.63, 2.25, 4.99], [7.23, 0.29, 9.36], [1.7, 10.1, 0.33], [8.84, 5.75, 0.61], [8.58, 4.35, 5.31], [5.68, 6.5, 1.04], [10.06, 9.92, 2.5], [4.61, 1.87, 8.58], [6.8, 2.88, 7.62], [2.21, 1.72, 9.77], [5.83, 5.37, 8.9], [3.65, 8.33, 2.35], [0.83, 4.62, 1.11], [6.25, 5.68, 5.81], [1.75, 0.31, 3.38], [2.72, 2.41, 1.85], [4.76, 0.7, 6.18], [0.36, 7.54, 0.75], [8.09, 8.43, 0.03], [6.35, 8.15, 8.7], [1.03, 8.36, 8.05], [4.31, 3.51, 6.5], [4.46, 0.13, 0.13], [5.69, 3.11, 0.57], [8.97, 7.1, 5.67], [3.61, 8.9, 5.18], [0.04, 1.77, 1.11], [3.33, 5.47, 1.67], [3.96, 6.83, 7.1], [1.17, 10.2, 5.72]], "Zn": [[7.74, 3.36, 0.94], [9.36, 8.46, 1.52], [3.6, 2.67, 3.59], [2.54, 3.7, 0.43], [5.32, 4.57, 1.89], [1.03, 3.64, 6.21], [9.2, 0.94, 2.13], [8.37, 0.56, 4.87], [6.0, 7.33, 6.97], [5.29, 3.58, 9.4], [1.54, 8.39, 10.01], [2.91, 3.1, 8.05], [9.38, 2.62, 5.69], [2.82, 8.39, 7.19], [2.76, 0.56, 6.25], [3.95, 6.08, 8.9], [6.16, 1.13, 0.21], [8.44, 5.84, 2.52], [7.12, 4.82, 7.34], [0.91, 2.11, 2.99], [6.8, 4.21, 4.42], [6.4, 1.49, 3.15], [9.63, 4.36, 8.8]]}}, "density": {"method": "The volume that VASP's r²SCAN+rVV10 gave after the learned potential's quench.", "known_error": "It was 4% from the measured density (root mean square) in 45 oxide glasses and dense films.", "g_per_cm3": 5.56}, "thermal_conductivity": {"method": "Calculated by the harmonic theory of Allen and Feldman, in r²SCAN+rVV10 without spin, by our plane-wave PAW DFT code. That relaxed the cell's atoms again at its volume, to 0.003 eV/Å, and found its force constants by perturbation theory, at 500 eV and Γ. They were interpolated to 4×4×4 wavevectors, with the long-ranged forces of the Born charges. A mode's diffusivity sums its couplings to the others by the heat flux, and we gave that sum's delta function a Gaussian's standard deviation of 1 meV, which is four spacings of the lower half of the modes. The modes have Bose–Einstein statistics, and the structure is frozen at every temperature. Anharmonicity, the long free paths of sound waves, any electrons' heat and a film's interfaces are left out.", "known_error": "It usually reads low, and it failed its check on films. For about 55 bulk oxide glasses at room temperature, it gave a median 0.8 of the measured value, and 0.65 to 1.1 for eight in ten. About a quarter of those were measured as diffusivities, which we multiplied by our own heat capacities. For 19 oxide and nitride films the median was 0.8 too, but that range was 0.5 to 1.6, and it predicted the changes between one laboratory's films no better than assuming none. In–Zn and In–Ga–Zn oxides read 0.45 to 0.75, and no oxide of Hf or Zr could be checked. Other temperatures are nearly unchecked, and the cold values can be much lower still, as Si₃N₄'s was at 100 K.", "at_300_k_w_per_m_k": 0.731, "along_x_y_and_z_at_300_k_w_per_m_k": [0.73, 0.71, 0.753], "by_temperature_w_per_m_k": {"100 K": 0.439, "150 K": 0.563, "200 K": 0.642, "250 K": 0.695, "300 K": 0.731, "400 K": 0.775, "500 K": 0.799, "600 K": 0.813}}, "dielectric_response": {"method": "Perturbation theory in r²SCAN+rVV10 by our DFT code, on a shifted 2×2×2 mesh, with the ions' part from the harmonic modes at Γ. One soft mode can dominate that part in a cell.", "known_error": "These weren't themselves checked against measurements. In 356 oxide cells both constants were a median 2% above those of a method in VASP, whose static constant erred by about 25% against measured oxides. That one was 1.6 to 1.8 times too high for five of nine films with much La or Zr, and only 0.4 to 0.6 of the four highest measured constants, those of Nb₂O₅, SrTa₂O₆, LaLuO₃ and a bismuth borate.", "electronic_dielectric_constant": 3.94, "static_dielectric_constant": 14.2, "mean_born_charges_e": {"Ge": 3.39, "In": 3.25, "O": -1.98, "Zn": 2.12}}, "run_times": ["r²SCAN+rVV10 relaxation, perturbation theory with a field and Allen–Feldman sums in our DFT code (96 atoms): 654 s on 16 vCPUs (AMD EPYC)."]}